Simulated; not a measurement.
{"formula": "Na2MoF6", "space_group": "P4_2/mnm", "property": "electric field gradients and quadrupole couplings", "method": {"name": "r²SCAN+U (U = 2.7 eV on Mo)", "program": "dft", "known_error": "In our tests on 74 crystals, none a known magnet or with a U, 83 quadrupole couplings lay typically 10% from the measured ones, but small ones can be far off, and in four salts with nearly degenerate d orbitals Fe's Mössbauer splittings were mostly 1.6 to 3 times too large."}, "notes": ["The gradients are for atoms at rest. Vzz is the tensor's principal value of largest size. A coupling is the size of eQVzz/h, for the isotope's tabulated quadrupole moment Q (Stone, IAEA, INDC(NDS)-0833, 2021). A site's number counts its element's sites in the structure's order.", "The gradients are those of the magnetic state, whose order, uneven filling of the orbitals or slight distortion can give a site a gradient or an asymmetry that the structure's symmetry forbids. Where it makes a site's atoms differ, the largest is given. An NQR line leaves out the hyperfine field of that order, which would split it.", "The remaining notes are on the crystal's structure and ground state.", "The gap in r²SCAN+U may be too narrow, but a U on Mo or W can also open a gap in a crystal that is really a metal.", "r²SCAN+U can choose the wrong magnetic order, or give one to a crystal that really has none."], "caution": "Some of these results are doubtful; see the notes after them.", "structure": {"cell": {"a": 4.989, "c": 10.182}, "sites": [["Na", "4e", 0, 0, 0.3352], ["Mo", "2a", 0, 0, 0], ["F", "4f", 0.2764, 0.2764, 0], ["F", "8j", 0.3167, 0.3167, 0.3529]], "relaxed_in": "r²SCAN+U (U = 2.7 eV on Mo)", "starting_structure": "a calculated one from the Alexandria database"}, "values": {"sites": {"Na": {"Vzz_1e21_V_per_m2": 0.65, "asymmetry": 0.7, "Vzz_axis": "at right angles to c", "isotope": "23Na", "quadrupole_coupling_size_MHz": 1.63, "highest_NQR_line_MHz": 0.878}, "Mo": {"Vzz_1e21_V_per_m2": -15.9, "asymmetry": 0.02, "isotope": "95Mo", "quadrupole_coupling_size_MHz": 8.46, "highest_NQR_line_MHz": 2.54}, "F1": {"Vzz_1e21_V_per_m2": 7.7, "asymmetry": 0.89}, "F2": {"Vzz_1e21_V_per_m2": 8.1, "asymmetry": 0.2}}}, "ground_state": {"method": "r²SCAN+U", "program": "dft", "energy_above_hull_meV_per_atom": 0, "magnetic_order": "ferromagnetic", "kind_of_order_is_decided_in_this_method": false}, "notes_on_the_results": {"notes": ["Where the asymmetry is near 1, Vzz's sign and axis say little.", "The remaining notes are on the crystal's structure and ground state.", "The magnetic order is undecided, since the lowest states are too close to rank with confidence.", "The electrons with a U may settle in several states, and this is the lowest that a search found in this cell."]}, "run_times": {"this_property": ["r²SCAN+U single point with electric field gradients (18 atoms, 144 k-points, spin-polarised): 24 s on 4 vCPUs (AMD EPYC)."]}}